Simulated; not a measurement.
{"formula": "Te3Se", "space_group": "C2/m", "property": "Bader charges", "method": {"name": "r²SCAN+rVV10, with Bader's analysis of the density", "program": "our DFT code", "known_error": "In our tests on over 100 crystals, our DFT code's and VASP's mean charges of an element differed by 0.01 e in the median, and by about 0.3 e at most, in perchlorates, where our DFT code's match a calculation with all the electrons."}, "notes": ["Sites are numbered by element in the order of the structure's list, and are given only where an element's atoms differ by 0.05 e or more.", "A Bader charge is not an oxidation state: in a salt it's usually smaller, and in an alloy it also counts how the atoms share the space.", "Our own script averages the atoms' charges, and gives any maximum of the density on a bond between two like atoms of a non-metal or metalloid to those atoms.", "Electrons between the atoms, as in an electride, count as an atom's unless the density has a maximum there.", "The values leave out spin–orbit coupling."], "structure": {"cell": {"a": 7.607, "b": 4.292, "c": 7.832, "beta": 112.33}, "sites": [["Te", "2a", 0, 0, 0], ["Te", "4i", 0.2193, 0, 0.7406], ["Se", "2d", 0, 0.5, 0.5]], "relaxed_in": "r²SCAN+rVV10", "starting_structure": "a calculated one from the Alexandria database"}, "values": {"mean_charges_e": {"Te": 0.11, "Se": -0.33}, "charges_of_unlike_sites_e": {"Te1": 0.07, "Te2": 0.13}, "mean_basin_volumes_Å3": {"Te": 30.6, "Se": 26.6}}, "ground_state": {"method": "r²SCAN+rVV10", "program": "our DFT code", "energy_above_hull_meV_per_atom": 98, "magnetic_order": "none"}, "run_times": {"this_property": ["Our DFT code, r²SCAN+rVV10 single point with Bader charges (4 atoms, 1,944 k-points): 15 s on 16 vCPUs (AMD EPYC)."]}}